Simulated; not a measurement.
{"formula": "K3CeY2Se6", "space_group": "C2/m", "property": "Bader charges", "method": {"name": "r²SCAN+rVV10, with Bader's analysis of the density", "program": "our DFT code", "known_error": "In our tests on over 100 crystals, our DFT code's and VASP's mean charges of an element differed by 0.01 e in the median, and by about 0.3 e at most, in perchlorates, where our DFT code's match a calculation with all the electrons."}, "notes": ["A Bader charge is not an oxidation state: in a salt it's usually smaller, and in an alloy it also counts how the atoms share the space.", "Our own script averages the atoms' charges, and gives any maximum of the density on a bond between two like atoms of a non-metal or metalloid to those atoms.", "The remaining notes are on the crystal's structure and ground state.", "r²SCAN leaves the 4f electron of trivalent Ce at the Fermi level, which can make an insulator a metal. A partly filled 4f shell has several states in r²SCAN, and a calculation can end in one that is up to 0.1 eV per atom above the lowest.", "r²SCAN+rVV10 can choose the wrong magnetic order, or give one to a crystal that really has none."], "caution": "The crystal's structure or ground state is in some doubt; see the notes after the results.", "values": {"mean_charges_e": {"K": 0.8, "Ce": 1.81, "Y": 1.98, "Se": -1.36}, "mean_basin_volumes_Å3": {"K": 21.4, "Ce": 21.2, "Y": 15.4, "Se": 39.5}}, "structure": {"cell": {"a": 7.346, "b": 12.726, "c": 7.938, "beta": 107.99}, "sites": [["K", "2a", 0, 0, 0], ["K", "4g", 0, 0.3353, 0], ["Ce", "2d", 0, 0.5, 0.5], ["Y", "4h", 0, 0.1669, 0.5], ["Se", "4i", 0.2273, 0, 0.7095], ["Se", "8j", 0.2413, 0.3288, 0.7099]], "relaxed_in": "r²SCAN+rVV10", "starting_structure": "a calculated one from the Alexandria database"}, "ground_state": {"method": "r²SCAN+rVV10", "program": "our DFT code", "energy_above_hull_meV_per_atom": 4, "magnetic_order": "ferromagnetic", "kind_of_order_is_decided_in_this_method": false}, "notes_on_the_results": {"notes": ["The remaining notes are on the crystal's structure and ground state.", "The magnetic order is undecided, since the lowest states are too close to rank with confidence. The spins lie 7.3 Å or more apart and hardly couple, so they would be paramagnetic at all but the lowest temperatures.", "Beside the open 4f shell of trivalent Ce, the gap in r²SCAN+rVV10 usually opens at the 4f levels, and one of this size was typically a third of HSE06's in our tests."]}, "run_times": {"this_property": ["Our DFT code, r²SCAN+rVV10 single point with Bader charges (12 atoms, 120 k-points, spin-polarised): 81 s on 16 vCPUs (Intel Xeon)."]}}